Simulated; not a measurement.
{"formula": "ScGaO3", "space_group": "P6_3cm", "property": "Seebeck coefficient against doping and temperature", "of": {"carriers": "holes"}, "method": {"name": "Boltzmann equation at a constant relaxation time, on r²SCAN's bands with spin–orbit coupling", "program": "The DFT code and BoltzTraP2 26.3.1", "known_error": "In our only tests with gaps over 1 eV in r²SCAN, on three oxides and TiCoSb, whose gaps reach 2.2 eV, it fell short of all 14 measured coefficients, typically by a third. Our checks add no k-points between the lines that a note describes, so a value can occasionally be off by several times what they show, above all where many bands cross near an edge, as in a supercell."}, "notes": ["Each mass is that of one parabolic band with as many holes and the same conductivity or Seebeck coefficient.", "The values without an axis are for grains of all orientations side by side.", "While one sign of carrier conducts, the coefficient depends on how the relaxation time changes with energy, and not on its length. The second set of values has scattering in proportion to the density of states, which in doped crystals missed measurements by more, nearly always falling short, and sometimes had the wrong sign.", "Doping only moves the Fermi level in the static crystal's bands, which is crude at 10²¹ per cm³. Phonon drag and polarons are left out, and whether the crystal can be so doped or so heated isn't calculated.", "The remaining notes are on the crystal's structure and ground state.", "The gap in r²SCAN is typically 20 to 30% too narrow, by our tests."], "caution": "Some of these results are doubtful; see the notes after them.", "structure": {"cell": {"a": 5.719, "c": 11.507}, "sites": [["Sc", "2a", 0, 0, 0], ["Sc", "4b", "1/3", "2/3", 0.0386], ["Ga", "6c", 0.3339, 0, 0.2731], ["O", "2a", 0, 0, 0.2988], ["O", "4b", "1/3", "2/3", 0.2519], ["O", "6c", 0.306, 0, 0.106], ["O", "6c", 0.3611, 0, 0.438]], "relaxed_in": "r²SCAN", "starting_structure": "a calculated one from the Materials Project"}, "values": {"net_doping_per_cm3": [1e+18, 1e+19, 1e+20, 1e+21], "seebeck_coefficient_microvolt_per_K": {"300 K": [771, 572, 375, 186], "600 K": [838, 639, 441, 244], "900 K": [871, 673, 474, 276]}, "seebeck_coefficient_with_scattering_by_density_of_states_microvolt_per_K": {"300 K": [723, 525, 329, 154], "600 K": [802, 604, 406, 210], "900 K": [840, 642, 443, 246]}, "seebeck_coefficient_by_axis_microvolt_per_K": {"a": {"300 K": [756, 558, 361, 173], "600 K": [827, 629, 431, 234], "900 K": [868, 669, 471, 274]}, "c": {"300 K": [783, 584, 387, 195], "600 K": [845, 646, 448, 250], "900 K": [874, 675, 477, 278]}}, "conductivity_over_relaxation_time_1e18_per_ohm_m_s": {"300 K": [0.01, 0.1, 0.99, 9.6], "600 K": [0.0083, 0.083, 0.82, 8.0], "900 K": [0.0066, 0.066, 0.66, 6.4]}, "conductivity_over_relaxation_time_by_axis_1e18_per_ohm_m_s": {"a": {"300 K": [0.0067, 0.067, 0.66, 6.1], "600 K": [0.005, 0.05, 0.5, 4.7], "900 K": [0.0038, 0.038, 0.38, 3.7]}, "c": {"300 K": [0.017, 0.17, 1.7, 17], "600 K": [0.015, 0.15, 1.5, 15], "900 K": [0.012, 0.12, 1.2, 12]}}, "fermi_level_below_the_valence_band_top_eV": {"300 K": [-0.17, -0.11, -0.05, 0.02], "600 K": [-0.39, -0.27, -0.15, -0.03], "900 K": [-0.64, -0.46, -0.28, -0.09]}, "conductivity_mass_in_electron_masses": {"300 K": [2.8, 2.8, 2.8, 2.9], "600 K": [3.4, 3.4, 3.4, 3.5], "900 K": [4.3, 4.3, 4.3, 4.4]}, "seebeck_mass_in_electron_masses": {"300 K": [8.6, 8.6, 8.6, 8.5], "600 K": [7.2, 7.2, 7.2, 6.9], "900 K": [6.2, 6.2, 6.2, 6.0]}, "highest_power_factor_over_relaxation_time_1e10_W_per_m_K2_s": {"300 K": 33, "600 K": 47, "900 K": 49}, "doping_at_that_power_factor_per_cm3": {"300 K": 1e+21, "600 K": 1e+21, "900 K": 1e+21}, "seebeck_coefficient_at_that_power_factor_microvolt_per_K": {"300 K": 186, "600 K": 244, "900 K": 276}, "gap_of_these_bands_eV": 3.93}, "ground_state": {"method": "r²SCAN", "program": "dft", "energy_above_hull_meV_per_atom": 0, "magnetic_order": "none"}, "notes_on_the_results": {"notes": ["The bands have a gap of 3.93 eV, against a gap of 3.93 eV without spin–orbit coupling.", "Within 0.3 eV of their top, the valence bands have maxima at a point near k = (0.42, 0, 0) (6 valleys), at M (3 valleys, 0.03 eV lower), at Γ (one valley, 0.07 eV lower), at a point near k = (0.22, 0, 0.5) (one valley, 0.10 eV lower) and further off at other points. Here k is in the reciprocal axes of the conventional cell. Valleys with a barrier of under 15 meV between them count as one. Where two bands cross, the interpolation can make the crossing look like a valley.", "The sums count the calculated bands' states within 1.2 eV of the band edges, with BoltzTraP2's limit on the Fermi function's argument (fd._FD_XMAX) set to 60. For the second set, our script finds the mean squared velocity at each energy in bins of 0.005 meV, on up to eight randomly shifted k-meshes.", "BoltzTraP2 interpolated the bands from 207 k-points that symmetry leaves distinct, and misses further points near the edges by about 4 meV. The crystal's lattice planes lie up to 11.5 Å apart, so each k-point near a band edge was put on a line of 16 across the zone, at right angles to those planes. As a check, the sums were repeated with lines of half as many, and with a Fourier series that is smoother from one line to the next, each time with other random shifts. That changes the given tables of Seebeck coefficients and conductivities by 5% or less, with a coefficient's size taken as at least 86 μV/K and at most 500.", "The highest power factor is sought among the dopings of 10¹⁷ to 10²¹ per cm³ that give the coefficient the carriers' own sign, and leave the Fermi level within 0.5 eV of the gap. At 300, 600 and 900 K it is still rising at one of those limits."]}, "run_times": {"this_property": ["r²SCAN+SOC single point with band energies (30 atoms, 32 k-points, bands at 24 k-points): 2.3 min on 4 vCPUs (Intel Xeon 6975P-C).", "r²SCAN+SOC single point with band energies (30 atoms, 32 k-points, bands at 100 k-points): 6 s on one H100 GPU.", "r²SCAN+SOC single point with band energies (30 atoms, 32 k-points, bands at 129 k-points): 1.9 min on 16 vCPUs (Intel Xeon).", "BoltzTraP2, band interpolation and Boltzmann transport, 3 runs (30 atoms, 40 bands): from 47 s (207 irreducible k-points) to 56 s (115 irreducible k-points) on 4 vCPUs (Intel Xeon), summing to 2.6 min.", "BoltzTraP2, band interpolation and search for valleys (30 atoms, 40 bands, 84 irreducible k-points): 3 s on 4 vCPUs (AMD EPYC).", "Together these used 50 vCPU-minutes and 6 s of an H100."]}}